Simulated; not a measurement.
{"material": "amorphous Ga₀.₇Y₀.₃O₁.₅ on 4H-SiC", "family": "amorphous insulators on GaN and silicon carbide", "design": {"channel": "4H-SiC", "host": "Ga", "guest": "Y", "share": 0.3, "nitrogen": 0}, "what": "one periodic stack of amorphous Ga₀.₇Y₀.₃O₁.₅ and 4H-SiC(0001), with two interfaces", "formula": "Ga31Y13C120H24O78Si120", "method": "Quenched from the melt with the learned potential PET-MAD, and partly relaxed in r²SCAN with the channel's inner planes held. The barriers use this stack's line-up, HSE06 edges for the channel, and dielectric-dependent PBE0 edges for the vibrating glass. The channel is two mirrored halves, whose backs are capped with hydrogen and face each other across a gap.", "check_against_measurements": {"summary": "Barriers for holes were compared with 18 photoemission values from three groups, mostly of simple oxides on GaN. A change of insulator within one group's values was 0.63 eV off, against 1.03 eV for predicting no change, but among the metal oxides alone it was hardly better than predicting no change. Barriers for electrons failed the same check (1.6 eV off, no better than no change), and oxynitrides, the interface's own dipole and the other properties are unchecked.", "properties": {"barrier for holes": {"bar": "missed, with an error in a change of 0.63 eV, where 0.5 was allowed and predicting no change gives 1.03", "least_change_taken_as_resolved": "0.65 eV"}}, "failed": {"barrier for electrons": "an error in a change of 1.63 eV, against a bar of 0.50 and 1.60 for predicting no change"}}, "known_limit": "Against 12 measured cases on GaN and SiC, ten of this method's conduction edges were within about 0.8 eV, as often high as low. MgO's was about 3 eV too low, and that of an oxide of Al and Ti 1.5 eV too high. So a change in the barrier for electrons between insulators was no better than predicting none.", "caveats": ["By our own rule, a cell is partly crystallised if its cations' strongest Bragg peak is over half a perfect crystal's. Glassy ones have 0.15 to 0.4 of it, and some lie between.", "The hybrid's gaps of these glasses can miss those of real films by about 2 eV either way. Silica's is 9.9 eV against a measured 8.9 (Afanas'ev and Stesmans, 2000), and MgO's barriers on GaN are 2.3 eV for holes and 0.1 for electrons, against a measured 1.2 and 2.8 (Supardan and colleagues, 2019)."], "quench_ps": 13.8, "partly_crystallised": false, "strongest_bragg_peak_of_the_cations": 0.286, "barriers_ev": {"electrons": -0.389, "holes": 2.463}, "r2scan_gap_at_one_k_point_ev": 1.992, "largest_force_left_ev_angstrom": 0.067, "structure_from_learned_potential": {"lattice_angstrom": [[9.228, 5.328, 0.0], [-9.228, 5.328, 0.0], [0.0, 0.0, 45.467]], "sites_fractional": [["Si", 0.0013, 0.5033, 0.6038], ["Si", 0.1707, 0.8325, 0.6047], ["Si", 0.0127, 0.006, 0.6033], ["Si", 0.1718, 0.3373, 0.6038], ["Si", 0.3378, 0.6697, 0.6042], ["Si", 0.3393, 0.1762, 0.6036], ["Si", 0.5094, 0.507, 0.6021], ["Si", 0.6707, 0.8377, 0.6038], ["Si", 0.5017, 0.0004, 0.6033], ["Si", 0.6659, 0.3313, 0.6016], ["Si", 0.8387, 0.6775, 0.6032], ["Si", 0.8375, 0.1703, 0.6025], ["C", 0.1697, 0.6672, 0.5898], ["C", 0.3355, 0.0034, 0.5905], ["C", 0.1725, 0.1733, 0.5889], ["C", 0.3375, 0.5033, 0.5899], ["C", 0.5028, 0.8352, 0.5896], ["C", 0.5043, 0.3375, 0.5882], ["C", 0.6728, 0.6746, 0.5885], ["C", 0.8401, 0.0037, 0.5903], ["C", 0.6692, 0.1661, 0.5887], ["C", 0.8343, 0.5037, 0.5902], ["C", 0.0075, 0.8373, 0.5892], ["C", 0.0037, 0.337, 0.5899], ["Si", 0.1671, 0.6668, 0.5479], ["Si", 0.3333, 0.0004, 0.5482], ["Si", 0.1676, 0.1679, 0.5475], ["Si", 0.3336, 0.5004, 0.5479], ["Si", 0.5002, 0.8333, 0.5478], ["Si", 0.5003, 0.3337, 0.5471], ["Si", 0.6678, 0.6683, 0.5473], ["Si", 0.8345, 0.0005, 0.5479], ["Si", 0.6668, 0.1661, 0.5472], ["Si", 0.8335, 0.501, 0.5478], ["Si", 0.0015, 0.834, 0.5477], ["Si", 0.0008, 0.334, 0.5477], ["C", 0.1667, 0.5, 0.5336], ["C", 0.3333, 0.8333, 0.5336], ["C", 0.1667, 1.0, 0.5336], ["C", 0.3333, 0.3333, 0.5336], ["C", 0.5, 0.6667, 0.5336], ["C", 0.5, 0.1667, 0.5336], ["C", 0.6667, 0.5, 0.5336], ["C", 0.8333, 0.8333, 0.5336], ["C", 0.6667, 1.0, 0.5336], ["C", 0.8333, 0.3333, 0.5336], ["C", 0.0, 0.6667, 0.5336], ["C", 0.0, 0.1667, 0.5336], ["Si", 0.1667, 0.5, 0.492], ["Si", 0.3333, 0.8333, 0.492], ["Si", 0.1667, 1.0, 0.492], ["Si", 0.3333, 0.3333, 0.492], ["Si", 0.5, 0.6667, 0.492], ["Si", 0.5, 0.1667, 0.492], ["Si", 0.6667, 0.5, 0.492], ["Si", 0.8333, 0.8333, 0.492], ["Si", 0.6667, 1.0, 0.492], ["Si", 0.8333, 0.3333, 0.492], ["Si", 0.0, 0.6667, 0.492], ["Si", 0.0, 0.1667, 0.492], ["C", 0.1667, 0.6667, 0.4781], ["C", 0.3333, 0.0, 0.4781], ["C", 0.1667, 0.1667, 0.4781], ["C", 0.3333, 0.5, 0.4781], ["C", 0.5, 0.8333, 0.4781], ["C", 0.5, 0.3333, 0.4781], ["C", 0.6667, 0.6667, 0.4781], ["C", 0.8333, 0.0, 0.4781], ["C", 0.6667, 0.1667, 0.4781], ["C", 0.8333, 0.5, 0.4781], ["C", 0.0, 0.8333, 0.4781], ["C", 0.0, 0.3333, 0.4781], ["Si", 0.1667, 0.6667, 0.4366], ["Si", 0.3333, 0.0, 0.4366], ["Si", 0.1667, 0.1667, 0.4366], ["Si", 0.3333, 0.5, 0.4366], ["Si", 0.5, 0.8333, 0.4366], ["Si", 0.5, 0.3333, 0.4366], ["Si", 0.6667, 0.6667, 0.4366], ["Si", 0.8333, 0.0, 0.4366], ["Si", 0.6667, 0.1667, 0.4366], ["Si", 0.8333, 0.5, 0.4366], ["Si", 0.0, 0.8333, 0.4366], ["Si", 0.0, 0.3333, 0.4366], ["C", 1.0, 0.5, 0.4229], ["C", 0.1667, 0.8333, 0.4229], ["C", 0.0, 0.0, 0.4229], ["C", 0.1667, 0.3333, 0.4229], ["C", 0.3333, 0.6667, 0.4229], ["C", 0.3333, 0.1667, 0.4229], ["C", 0.5, 0.5, 0.4229], ["C", 0.6667, 0.8333, 0.4229], ["C", 0.5, 1.0, 0.4229], ["C", 0.6667, 0.3333, 0.4229], ["C", 0.8333, 0.6667, 0.4229], ["C", 0.8333, 0.1667, 0.4229], ["Si", 1.0, 0.5, 0.3812], ["Si", 0.1667, 0.8333, 0.3812], ["Si", 0.0, 0.0, 0.3812], ["Si", 0.1667, 0.3333, 0.3812], ["Si", 0.3333, 0.6667, 0.3812], ["Si", 0.3333, 0.1667, 0.3812], ["Si", 0.5, 0.5, 0.3812], ["Si", 0.6667, 0.8333, 0.3812], ["Si", 0.5, 1.0, 0.3812], ["Si", 0.6667, 0.3333, 0.3812], ["Si", 0.8333, 0.6667, 0.3812], ["Si", 0.8333, 0.1667, 0.3812], ["C", 0.1667, 0.6667, 0.3673], ["C", 0.3333, 0.0, 0.3673], ["C", 0.1667, 0.1667, 0.3673], ["C", 0.3333, 0.5, 0.3673], ["C", 0.5, 0.8333, 0.3673], ["C", 0.5, 0.3333, 0.3673], ["C", 0.6667, 0.6667, 0.3673], ["C", 0.8333, 0.0, 0.3673], ["C", 0.6667, 0.1667, 0.3673], ["C", 0.8333, 0.5, 0.3673], ["C", 0.0, 0.8333, 0.3673], ["C", 0.0, 0.3333, 0.3673], ["H", 0.1667, 0.6667, 0.3438], ["H", 0.3333, 0.0, 0.3438], ["H", 0.1667, 0.1667, 0.3438], ["H", 0.3333, 0.5, 0.3438], ["H", 0.5, 0.8333, 0.3438], ["H", 0.5, 0.3333, 0.3438], ["H", 0.6667, 0.6667, 0.3438], ["H", 0.8333, 0.0, 0.3438], ["H", 0.6667, 0.1667, 0.3438], ["H", 0.8333, 0.5, 0.3438], ["H", 0.0, 0.8333, 0.3438], ["H", 0.0, 0.3333, 0.3438], ["Si", 0.995, 0.5004, 0.0005], ["Si", 0.1635, 0.8349, 0.0014], ["Si", 0.9949, 0.0026, 0.0014], ["Si", 0.1587, 0.3304, 0.9986], ["Si", 0.3278, 0.6656, 0.9983], ["Si", 0.3296, 0.1691, 0.0007], ["Si", 0.4999, 0.5017, 0.9976], ["Si", 0.6595, 0.8366, 0.9986], ["Si", 0.4938, 0.9968, 0.0004], ["Si", 0.6613, 0.3333, 0.0016], ["Si", 0.8262, 0.6642, 0.0002], ["Si", 0.8302, 0.1663, 0.0014], ["C", 0.1629, 0.6673, 0.0134], ["C", 0.3299, 0.0012, 0.0141], ["C", 0.1628, 0.1677, 0.0142], ["C", 0.3298, 0.4986, 0.0117], ["C", 0.4929, 0.8313, 0.0139], ["C", 0.496, 0.3352, 0.014], ["C", 0.6627, 0.669, 0.0127], ["C", 0.8283, 0.9998, 0.0144], ["C", 0.6618, 0.1646, 0.0139], ["C", 0.8293, 0.5007, 0.0145], ["C", 0.9951, 0.8328, 0.0136], ["C", 0.9966, 0.3344, 0.0141], ["Si", 0.1663, 0.6667, 0.0552], ["Si", 0.333, 0.0002, 0.0556], ["Si", 0.1662, 0.1674, 0.0555], ["Si", 0.333, 0.4997, 0.0542], ["Si", 0.4987, 0.8326, 0.0552], ["Si", 0.4991, 0.3341, 0.0553], ["Si", 0.6656, 0.667, 0.0547], ["Si", 0.8322, 0.9997, 0.0556], ["Si", 0.6658, 0.166, 0.0555], ["Si", 0.8328, 0.5003, 0.0557], ["Si", 0.999, 0.833, 0.0555], ["Si", 0.9998, 0.3336, 0.0554], ["C", 0.1667, 0.5, 0.0691], ["C", 0.3333, 0.8333, 0.0691], ["C", 0.1667, 1.0, 0.0691], ["C", 0.3333, 0.3333, 0.0691], ["C", 0.5, 0.6667, 0.0691], ["C", 0.5, 0.1667, 0.0691], ["C", 0.6667, 0.5, 0.0691], ["C", 0.8333, 0.8333, 0.0691], ["C", 0.6667, 1.0, 0.0691], ["C", 0.8333, 0.3333, 0.0691], ["C", 0.0, 0.6667, 0.0691], ["C", 0.0, 0.1667, 0.0691], ["Si", 0.1667, 0.5, 0.1108], ["Si", 0.3333, 0.8333, 0.1108], ["Si", 0.1667, 1.0, 0.1108], ["Si", 0.3333, 0.3333, 0.1108], ["Si", 0.5, 0.6667, 0.1108], ["Si", 0.5, 0.1667, 0.1108], ["Si", 0.6667, 0.5, 0.1108], ["Si", 0.8333, 0.8333, 0.1108], ["Si", 0.6667, 1.0, 0.1108], ["Si", 0.8333, 0.3333, 0.1108], ["Si", 0.0, 0.6667, 0.1108], ["Si", 0.0, 0.1667, 0.1108], ["C", 0.1667, 0.6667, 0.1246], ["C", 0.3333, 0.0, 0.1246], ["C", 0.1667, 0.1667, 0.1246], ["C", 0.3333, 0.5, 0.1246], ["C", 0.5, 0.8333, 0.1246], ["C", 0.5, 0.3333, 0.1246], ["C", 0.6667, 0.6667, 0.1246], ["C", 0.8333, 0.0, 0.1246], ["C", 0.6667, 0.1667, 0.1246], ["C", 0.8333, 0.5, 0.1246], ["C", 0.0, 0.8333, 0.1246], ["C", 0.0, 0.3333, 0.1246], ["Si", 0.1667, 0.6667, 0.1661], ["Si", 0.3333, 0.0, 0.1661], ["Si", 0.1667, 0.1667, 0.1661], ["Si", 0.3333, 0.5, 0.1661], ["Si", 0.5, 0.8333, 0.1661], ["Si", 0.5, 0.3333, 0.1661], ["Si", 0.6667, 0.6667, 0.1661], ["Si", 0.8333, 0.0, 0.1661], ["Si", 0.6667, 0.1667, 0.1661], ["Si", 0.8333, 0.5, 0.1661], ["Si", 0.0, 0.8333, 0.1661], ["Si", 0.0, 0.3333, 0.1661], ["C", 1.0, 0.5, 0.1799], ["C", 0.1667, 0.8333, 0.1799], ["C", 0.0, 0.0, 0.1799], ["C", 0.1667, 0.3333, 0.1799], ["C", 0.3333, 0.6667, 0.1799], ["C", 0.3333, 0.1667, 0.1799], ["C", 0.5, 0.5, 0.1799], ["C", 0.6667, 0.8333, 0.1799], ["C", 0.5, 1.0, 0.1799], ["C", 0.6667, 0.3333, 0.1799], ["C", 0.8333, 0.6667, 0.1799], ["C", 0.8333, 0.1667, 0.1799], ["Si", 1.0, 0.5, 0.2215], ["Si", 0.1667, 0.8333, 0.2215], ["Si", 0.0, 0.0, 0.2215], ["Si", 0.1667, 0.3333, 0.2215], ["Si", 0.3333, 0.6667, 0.2215], ["Si", 0.3333, 0.1667, 0.2215], ["Si", 0.5, 0.5, 0.2215], ["Si", 0.6667, 0.8333, 0.2215], ["Si", 0.5, 1.0, 0.2215], ["Si", 0.6667, 0.3333, 0.2215], ["Si", 0.8333, 0.6667, 0.2215], ["Si", 0.8333, 0.1667, 0.2215], ["C", 0.1667, 0.6667, 0.2354], ["C", 0.3333, 0.0, 0.2354], ["C", 0.1667, 0.1667, 0.2354], ["C", 0.3333, 0.5, 0.2354], ["C", 0.5, 0.8333, 0.2354], ["C", 0.5, 0.3333, 0.2354], ["C", 0.6667, 0.6667, 0.2354], ["C", 0.8333, 0.0, 0.2354], ["C", 0.6667, 0.1667, 0.2354], ["C", 0.8333, 0.5, 0.2354], ["C", 0.0, 0.8333, 0.2354], ["C", 0.0, 0.3333, 0.2354], ["H", 0.1667, 0.6667, 0.2589], ["H", 0.3333, 0.0, 0.2589], ["H", 0.1667, 0.1667, 0.2589], ["H", 0.3333, 0.5, 0.2589], ["H", 0.5, 0.8333, 0.2589], ["H", 0.5, 0.3333, 0.2589], ["H", 0.6667, 0.6667, 0.2589], ["H", 0.8333, 0.0, 0.2589], ["H", 0.6667, 0.1667, 0.2589], ["H", 0.8333, 0.5, 0.2589], ["H", 0.0, 0.8333, 0.2589], ["H", 0.0, 0.3333, 0.2589], ["O", 0.1145, 0.0642, 0.8117], ["Y", 0.2219, 0.6304, 0.7916], ["Ga", 0.9287, 0.3213, 0.8275], ["Ga", 0.9999, 0.1622, 0.7268], ["O", 0.4883, 0.8293, 0.9067], ["O", 0.1752, 0.8221, 0.6409], ["O", 0.6319, 0.2692, 0.8683], ["O", 0.5151, 0.3556, 0.9148], ["Y", 0.8624, 0.8806, 0.67], ["Ga", 0.9756, 0.1616, 0.9343], ["O", 0.6022, 0.0324, 0.692], ["O", 0.7541, 0.2739, 0.8074], ["O", 0.3622, 0.5566, 0.7693], ["O", 0.1205, 0.546, 0.7462], ["O", 0.8005, 0.6899, 0.745], ["Ga", 0.6268, 0.9575, 0.9331], ["O", 0.9821, 0.4928, 0.9649], ["O", 0.6907, 0.8303, 0.7047], ["Y", 0.3154, 0.3455, 0.9287], ["O", 0.2786, 0.8537, 0.7071], ["Ga", 0.3317, 0.0111, 0.9464], ["O", 0.4267, 0.0772, 0.8127], ["Ga", 0.8174, 0.3209, 0.8832], ["O", 0.9907, 0.8465, 0.9105], ["O", 0.8302, 0.1671, 0.9649], ["O", 0.8361, 0.1801, 0.6399], ["Y", 0.1662, 0.6357, 0.6727], ["O", 0.789, 0.4263, 0.7453], ["O", 0.347, 0.2073, 0.6973], ["O", 0.9942, 0.5025, 0.6401], ["O", 0.2975, 0.2388, 0.8554], ["O", 0.8496, 0.8029, 0.8085], ["O", 0.1917, 0.2944, 0.7362], ["Ga", 0.6637, 0.1612, 0.6593], ["O", 0.9019, 0.9392, 0.865], ["Y", 0.1373, 0.0216, 0.8765], ["O", 0.171, 0.3393, 0.6408], ["Ga", 0.2579, 0.027, 0.7927], ["Ga", 0.3339, 0.2364, 0.7358], ["O", 0.3331, 0.045, 0.9071], ["Ga", 0.8055, 0.0179, 0.8478], ["O", 0.5104, 0.0018, 0.6397], ["Ga", 0.8195, 0.8456, 0.9002], ["O", 0.5261, 0.516, 0.6372], ["O", 0.6473, 0.4726, 0.7991], ["O", 0.8833, 0.2368, 0.7387], ["Ga", 0.0047, 0.2692, 0.664], ["O", 0.8444, 0.6956, 0.6392], ["Ga", 0.6558, 0.7524, 0.8097], ["O", 0.5712, 0.0986, 0.7498], ["O", 0.114, 0.8366, 0.7842], ["O", 0.1416, 0.3111, 0.9629], ["Ga", 0.3317, 0.6757, 0.9237], ["O", 0.6544, 0.8436, 0.7752], ["O", 0.6462, 0.8486, 0.9638], ["Ga", 0.6785, 0.506, 0.7297], ["Ga", 0.6678, 0.527, 0.9307], ["Ga", 0.1175, 0.6518, 0.8634], ["O", 0.9581, 0.4672, 0.8592], ["Ga", 0.7454, 0.8286, 0.7417], ["O", 0.6276, 0.5048, 0.692], ["Ga", 0.7901, 0.4373, 0.7858], ["O", 0.811, 0.4643, 0.9169], ["O", 0.6207, 0.8693, 0.8378], ["O", 0.1184, 0.1623, 0.9112], ["O", 0.2867, 0.0578, 0.7519], ["O", 0.6636, 0.3381, 0.9661], ["Ga", 0.9517, 0.4346, 0.722], ["Ga", 0.3857, 0.9498, 0.7399], ["Ga", 0.9404, 0.9932, 0.7916], ["O", 0.3437, 0.1951, 0.6391], ["O", 0.3581, 0.5879, 0.698], ["Ga", 0.9857, 0.7419, 0.8146], ["O", 0.3496, 0.2924, 0.797], ["Y", 0.7948, 0.5044, 0.6652], ["O", 0.3772, 0.8477, 0.7737], ["O", 0.33, 0.527, 0.9033], ["O", 0.6593, 0.3123, 0.6378], ["Y", 0.0437, 0.7844, 0.7333], ["O", 0.9399, 0.3237, 0.9175], ["O", 0.9385, 0.9941, 0.7509], ["O", 0.3424, 0.6765, 0.6405], ["O", 0.0346, 0.0111, 0.639], ["O", 0.8076, 0.9999, 0.9173], ["O", 0.9708, 0.6028, 0.7008], ["Y", 0.5185, 0.8131, 0.6748], ["O", 0.16, 0.6672, 0.9061], ["Y", 0.3942, 0.403, 0.6719], ["O", 0.0679, 0.4111, 0.6925], ["Ga", 0.5206, 0.1981, 0.9011], ["O", 0.989, 0.0001, 0.9652], ["Ga", 0.2051, 0.2658, 0.8226], ["O", 0.5117, 0.5003, 0.9617], ["O", 0.8316, 0.6695, 0.9632], ["Ga", 0.4723, 0.4776, 0.7838], ["Y", 0.4543, 0.6686, 0.8655], ["O", 0.3264, 0.1637, 0.9646], ["O", 0.2751, 0.6729, 0.843], ["O", 0.8526, 0.1953, 0.8606], ["O", 0.0762, 0.7935, 0.8511], ["Ga", 0.9894, 0.8414, 0.9492], ["Ga", 0.7784, 0.2922, 0.9442], ["O", 0.6744, 0.8444, 0.6402], ["Y", 0.2283, 0.0108, 0.6698], ["O", 0.7645, 0.3068, 0.6909], ["Ga", 0.7041, 0.1678, 0.7204], ["O", 0.6453, 0.1441, 0.9195], ["O", 0.0378, 0.905, 0.698], ["O", 0.9548, 0.1128, 0.6884], ["O", 0.5025, 0.5833, 0.823], ["O", 0.1168, 0.3742, 0.8169], ["O", 0.4963, 0.4098, 0.7468], ["O", 0.3109, 0.6622, 0.963], ["O", 0.9693, 0.566, 0.8023], ["O", 0.8535, 0.0849, 0.809], ["Ga", 0.2642, 0.5025, 0.733], ["O", 0.162, 0.8511, 0.9639], ["Ga", 0.0068, 0.5258, 0.9254], ["Y", 0.5966, 0.0219, 0.7937], ["Y", 0.5145, 0.2933, 0.8308], ["O", 0.4776, 0.9883, 0.9638], ["O", 0.6691, 0.6644, 0.9046]]}, "structure_after_r2scan": {"lattice_angstrom": [[9.228, 5.328, 0.0], [-9.228, 5.328, 0.0], [0.0, 0.0, 45.467]], "sites_fractional": [["Si", 0.0017, 0.5011, 0.6032], ["Si", 0.1693, 0.8292, 0.604], ["Si", 0.0111, 0.0029, 0.6028], ["Si", 0.171, 0.3347, 0.6033], ["Si", 0.3377, 0.6679, 0.6037], ["Si", 0.3377, 0.1729, 0.6031], ["Si", 0.5073, 0.5046, 0.6021], ["Si", 0.6708, 0.8357, 0.6034], ["Si", 0.5005, 0.9992, 0.6029], ["Si", 0.6656, 0.3291, 0.6016], ["Si", 0.8372, 0.6731, 0.6028], ["Si", 0.8372, 0.1679, 0.6021], ["C", 0.1696, 0.6652, 0.5893], ["C", 0.3344, 0.0012, 0.5901], ["C", 0.1714, 0.1706, 0.5886], ["C", 0.3366, 0.5012, 0.5896], ["C", 0.5029, 0.8342, 0.5895], ["C", 0.5037, 0.3354, 0.5884], ["C", 0.6714, 0.6715, 0.5885], ["C", 0.8394, 0.0019, 0.5899], ["C", 0.669, 0.1646, 0.5886], ["C", 0.8339, 0.5011, 0.59], ["C", 0.0056, 0.8341, 0.5889], ["C", 0.0032, 0.3348, 0.5896], ["Si", 0.1672, 0.6664, 0.5477], ["Si", 0.333, 1.0, 0.548], ["Si", 0.1675, 0.1675, 0.5474], ["Si", 0.3335, 0.5, 0.5478], ["Si", 0.5003, 0.8331, 0.5477], ["Si", 0.5003, 0.3335, 0.5472], ["Si", 0.6676, 0.6678, 0.5474], ["Si", 0.8343, 0.0, 0.5478], ["Si", 0.6668, 0.1658, 0.5472], ["Si", 0.8333, 0.5005, 0.5478], ["Si", 0.0012, 0.8334, 0.5476], ["Si", 0.0008, 0.3336, 0.5476], ["C", 0.1667, 0.5, 0.5336], ["C", 0.3333, 0.8333, 0.5336], ["C", 0.1667, 1.0, 0.5336], ["C", 0.3333, 0.3333, 0.5336], ["C", 0.5, 0.6667, 0.5336], ["C", 0.5, 0.1667, 0.5336], ["C", 0.6667, 0.5, 0.5336], ["C", 0.8333, 0.8333, 0.5336], ["C", 0.6667, 1.0, 0.5336], ["C", 0.8333, 0.3333, 0.5336], ["C", 0.0, 0.6667, 0.5336], ["C", 0.0, 0.1667, 0.5336], ["Si", 0.1667, 0.5, 0.492], ["Si", 0.3333, 0.8333, 0.492], ["Si", 0.1667, 1.0, 0.492], ["Si", 0.3333, 0.3333, 0.492], ["Si", 0.5, 0.6667, 0.492], ["Si", 0.5, 0.1667, 0.492], ["Si", 0.6667, 0.5, 0.492], ["Si", 0.8333, 0.8333, 0.492], ["Si", 0.6667, 1.0, 0.492], ["Si", 0.8333, 0.3333, 0.492], ["Si", 0.0, 0.6667, 0.492], ["Si", 0.0, 0.1667, 0.492], ["C", 0.1667, 0.6667, 0.4781], ["C", 0.3333, 0.0, 0.4781], ["C", 0.1667, 0.1667, 0.4781], ["C", 0.3333, 0.5, 0.4781], ["C", 0.5, 0.8333, 0.4781], ["C", 0.5, 0.3333, 0.4781], ["C", 0.6667, 0.6667, 0.4781], ["C", 0.8333, 0.0, 0.4781], ["C", 0.6667, 0.1667, 0.4781], ["C", 0.8333, 0.5, 0.4781], ["C", 0.0, 0.8333, 0.4781], ["C", 0.0, 0.3333, 0.4781], ["Si", 0.1667, 0.6667, 0.4366], ["Si", 0.3333, 0.0, 0.4366], ["Si", 0.1667, 0.1667, 0.4366], ["Si", 0.3333, 0.5, 0.4366], ["Si", 0.5, 0.8333, 0.4366], ["Si", 0.5, 0.3333, 0.4366], ["Si", 0.6667, 0.6667, 0.4366], ["Si", 0.8333, 0.0, 0.4366], ["Si", 0.6667, 0.1667, 0.4366], ["Si", 0.8333, 0.5, 0.4366], ["Si", 0.0, 0.8333, 0.4366], ["Si", 0.0, 0.3333, 0.4366], ["C", 1.0, 0.5, 0.4229], ["C", 0.1667, 0.8333, 0.4229], ["C", 0.0, 0.0, 0.4229], ["C", 0.1667, 0.3333, 0.4229], ["C", 0.3333, 0.6667, 0.4229], ["C", 0.3333, 0.1667, 0.4229], ["C", 0.5, 0.5, 0.4229], ["C", 0.6667, 0.8333, 0.4229], ["C", 0.5, 1.0, 0.4229], ["C", 0.6667, 0.3333, 0.4229], ["C", 0.8333, 0.6667, 0.4229], ["C", 0.8333, 0.1667, 0.4229], ["Si", 1.0, 0.5, 0.3812], ["Si", 0.1667, 0.8333, 0.3812], ["Si", 0.0, 0.0, 0.3812], ["Si", 0.1667, 0.3333, 0.3812], ["Si", 0.3333, 0.6667, 0.3812], ["Si", 0.3333, 0.1667, 0.3812], ["Si", 0.5, 0.5, 0.3812], ["Si", 0.6667, 0.8333, 0.3812], ["Si", 0.5, 1.0, 0.3812], ["Si", 0.6667, 0.3333, 0.3812], ["Si", 0.8333, 0.6667, 0.3812], ["Si", 0.8333, 0.1667, 0.3812], ["C", 0.1667, 0.6667, 0.3673], ["C", 0.3333, 0.0, 0.3673], ["C", 0.1667, 0.1667, 0.3673], ["C", 0.3333, 0.5, 0.3673], ["C", 0.5, 0.8333, 0.3673], ["C", 0.5, 0.3333, 0.3673], ["C", 0.6667, 0.6667, 0.3673], ["C", 0.8333, 0.0, 0.3673], ["C", 0.6667, 0.1667, 0.3673], ["C", 0.8333, 0.5, 0.3673], ["C", 0.0, 0.8333, 0.3673], ["C", 0.0, 0.3333, 0.3673], ["H", 0.1667, 0.6667, 0.3438], ["H", 0.3333, 0.0, 0.3438], ["H", 0.1667, 0.1667, 0.3438], ["H", 0.3333, 0.5, 0.3438], ["H", 0.5, 0.8333, 0.3438], ["H", 0.5, 0.3333, 0.3438], ["H", 0.6667, 0.6667, 0.3438], ["H", 0.8333, 0.0, 0.3438], ["H", 0.6667, 0.1667, 0.3438], ["H", 0.8333, 0.5, 0.3438], ["H", 0.0, 0.8333, 0.3438], ["H", 0.0, 0.3333, 0.3438], ["Si", 0.9952, 0.4979, 0.0003], ["Si", 0.1643, 0.8328, 0.0014], ["Si", 0.9954, 0.0009, 0.0012], ["Si", 0.1593, 0.3286, 0.9985], ["Si", 0.3283, 0.6638, 0.9982], ["Si", 0.33, 0.167, 0.0005], ["Si", 0.5003, 0.4996, 0.9975], ["Si", 0.6601, 0.8343, 0.9985], ["Si", 0.4953, 0.9954, 0.0002], ["Si", 0.6618, 0.3314, 0.0011], ["Si", 0.8262, 0.6619, 0.0002], ["Si", 0.831, 0.1641, 0.0012], ["C", 0.1632, 0.6653, 0.0132], ["C", 0.3308, 0.9995, 0.0139], ["C", 0.1634, 0.1658, 0.014], ["C", 0.3303, 0.497, 0.0114], ["C", 0.4938, 0.8298, 0.0136], ["C", 0.4965, 0.3331, 0.0137], ["C", 0.663, 0.6671, 0.0126], ["C", 0.8289, 0.9979, 0.0142], ["C", 0.6627, 0.1634, 0.0136], ["C", 0.8295, 0.4986, 0.0143], ["C", 0.9957, 0.8311, 0.0133], ["C", 0.9971, 0.3325, 0.0139], ["Si", 0.1663, 0.6663, 0.0552], ["Si", 0.3332, 0.9999, 0.0556], ["Si", 0.1663, 0.1671, 0.0554], ["Si", 0.3331, 0.4993, 0.0542], ["Si", 0.4988, 0.8323, 0.055], ["Si", 0.4992, 0.3337, 0.0552], ["Si", 0.6655, 0.6666, 0.0547], ["Si", 0.8323, 0.9994, 0.0555], ["Si", 0.6659, 0.1657, 0.0554], ["Si", 0.8326, 0.4999, 0.0556], ["Si", 0.9989, 0.8326, 0.0554], ["Si", 0.9999, 0.3332, 0.0553], ["C", 0.1667, 0.5, 0.0691], ["C", 0.3333, 0.8333, 0.0691], ["C", 0.1667, 1.0, 0.0691], ["C", 0.3333, 0.3333, 0.0691], ["C", 0.5, 0.6667, 0.0691], ["C", 0.5, 0.1667, 0.0691], ["C", 0.6667, 0.5, 0.0691], ["C", 0.8333, 0.8333, 0.0691], ["C", 0.6667, 1.0, 0.0691], ["C", 0.8333, 0.3333, 0.0691], ["C", 0.0, 0.6667, 0.0691], ["C", 0.0, 0.1667, 0.0691], ["Si", 0.1667, 0.5, 0.1108], ["Si", 0.3333, 0.8333, 0.1108], ["Si", 0.1667, 1.0, 0.1108], ["Si", 0.3333, 0.3333, 0.1108], ["Si", 0.5, 0.6667, 0.1108], ["Si", 0.5, 0.1667, 0.1108], ["Si", 0.6667, 0.5, 0.1108], ["Si", 0.8333, 0.8333, 0.1108], ["Si", 0.6667, 1.0, 0.1108], ["Si", 0.8333, 0.3333, 0.1108], ["Si", 0.0, 0.6667, 0.1108], ["Si", 0.0, 0.1667, 0.1108], ["C", 0.1667, 0.6667, 0.1246], ["C", 0.3333, 0.0, 0.1246], ["C", 0.1667, 0.1667, 0.1246], ["C", 0.3333, 0.5, 0.1246], ["C", 0.5, 0.8333, 0.1246], ["C", 0.5, 0.3333, 0.1246], ["C", 0.6667, 0.6667, 0.1246], ["C", 0.8333, 0.0, 0.1246], ["C", 0.6667, 0.1667, 0.1246], ["C", 0.8333, 0.5, 0.1246], ["C", 0.0, 0.8333, 0.1246], ["C", 0.0, 0.3333, 0.1246], ["Si", 0.1667, 0.6667, 0.1661], ["Si", 0.3333, 0.0, 0.1661], ["Si", 0.1667, 0.1667, 0.1661], ["Si", 0.3333, 0.5, 0.1661], ["Si", 0.5, 0.8333, 0.1661], ["Si", 0.5, 0.3333, 0.1661], ["Si", 0.6667, 0.6667, 0.1661], ["Si", 0.8333, 0.0, 0.1661], ["Si", 0.6667, 0.1667, 0.1661], ["Si", 0.8333, 0.5, 0.1661], ["Si", 0.0, 0.8333, 0.1661], ["Si", 0.0, 0.3333, 0.1661], ["C", 1.0, 0.5, 0.1799], ["C", 0.1667, 0.8333, 0.1799], ["C", 0.0, 0.0, 0.1799], ["C", 0.1667, 0.3333, 0.1799], ["C", 0.3333, 0.6667, 0.1799], ["C", 0.3333, 0.1667, 0.1799], ["C", 0.5, 0.5, 0.1799], ["C", 0.6667, 0.8333, 0.1799], ["C", 0.5, 1.0, 0.1799], ["C", 0.6667, 0.3333, 0.1799], ["C", 0.8333, 0.6667, 0.1799], ["C", 0.8333, 0.1667, 0.1799], ["Si", 1.0, 0.5, 0.2215], ["Si", 0.1667, 0.8333, 0.2215], ["Si", 0.0, 0.0, 0.2215], ["Si", 0.1667, 0.3333, 0.2215], ["Si", 0.3333, 0.6667, 0.2215], ["Si", 0.3333, 0.1667, 0.2215], ["Si", 0.5, 0.5, 0.2215], ["Si", 0.6667, 0.8333, 0.2215], ["Si", 0.5, 1.0, 0.2215], ["Si", 0.6667, 0.3333, 0.2215], ["Si", 0.8333, 0.6667, 0.2215], ["Si", 0.8333, 0.1667, 0.2215], ["C", 0.1667, 0.6667, 0.2354], ["C", 0.3333, 0.0, 0.2354], ["C", 0.1667, 0.1667, 0.2354], ["C", 0.3333, 0.5, 0.2354], ["C", 0.5, 0.8333, 0.2354], ["C", 0.5, 0.3333, 0.2354], ["C", 0.6667, 0.6667, 0.2354], ["C", 0.8333, 0.0, 0.2354], ["C", 0.6667, 0.1667, 0.2354], ["C", 0.8333, 0.5, 0.2354], ["C", 0.0, 0.8333, 0.2354], ["C", 0.0, 0.3333, 0.2354], ["H", 0.1667, 0.6667, 0.2589], ["H", 0.3333, 0.0, 0.2589], ["H", 0.1667, 0.1667, 0.2589], ["H", 0.3333, 0.5, 0.2589], ["H", 0.5, 0.8333, 0.2589], ["H", 0.5, 0.3333, 0.2589], ["H", 0.6667, 0.6667, 0.2589], ["H", 0.8333, 0.0, 0.2589], ["H", 0.6667, 0.1667, 0.2589], ["H", 0.8333, 0.5, 0.2589], ["H", 0.0, 0.8333, 0.2589], ["H", 0.0, 0.3333, 0.2589], ["O", 0.1168, 0.0479, 0.8099], ["Y", 0.225, 0.6137, 0.7914], ["Ga", 0.9328, 0.3177, 0.8276], ["Ga", 0.003, 0.1475, 0.7268], ["O", 0.4927, 0.8242, 0.9065], ["O", 0.1735, 0.8154, 0.64], ["O", 0.6342, 0.2581, 0.8682], ["O", 0.517, 0.3503, 0.9139], ["Y", 0.8659, 0.8712, 0.6694], ["Ga", 0.9786, 0.1547, 0.9348], ["O", 0.6078, 0.0187, 0.6907], ["O", 0.7566, 0.2573, 0.8067], ["O", 0.3658, 0.5417, 0.7687], ["O", 0.1241, 0.5296, 0.7459], ["O", 0.8045, 0.6753, 0.7436], ["Ga", 0.6307, 0.9532, 0.9331], ["O", 0.9808, 0.4864, 0.9646], ["O", 0.6933, 0.8169, 0.7044], ["Y", 0.3174, 0.3387, 0.9294], ["O", 0.2834, 0.8384, 0.7065], ["Ga", 0.3332, 0.0069, 0.9468], ["O", 0.4298, 0.0624, 0.8115], ["Ga", 0.8193, 0.3061, 0.8836], ["O", 0.9918, 0.8376, 0.911], ["O", 0.831, 0.1621, 0.9647], ["O", 0.8366, 0.1758, 0.6395], ["Y", 0.1685, 0.6246, 0.6723], ["O", 0.7917, 0.4122, 0.7452], ["O", 0.3583, 0.1938, 0.6973], ["O", 0.9965, 0.5004, 0.6395], ["O", 0.2975, 0.2197, 0.8543], ["O", 0.8528, 0.7829, 0.8078], ["O", 0.1968, 0.2797, 0.7346], ["Ga", 0.663, 0.1543, 0.659], ["O", 0.9053, 0.9283, 0.865], ["Y", 0.1398, 0.01, 0.8775], ["O", 0.1705, 0.3346, 0.6402], ["Ga", 0.2589, 0.0072, 0.7922], ["Ga", 0.3387, 0.2208, 0.7357], ["O", 0.3372, 0.0381, 0.9073], ["Ga", 0.8093, 0.0069, 0.8474], ["O", 0.5058, 0.0019, 0.6393], ["Ga", 0.8217, 0.8382, 0.9005], ["O", 0.5203, 0.5136, 0.6373], ["O", 0.6473, 0.4547, 0.7988], ["O", 0.886, 0.222, 0.7378], ["Ga", 0.0055, 0.2562, 0.6636], ["O", 0.8417, 0.6859, 0.6389], ["Ga", 0.6608, 0.7377, 0.8104], ["O", 0.5753, 0.0778, 0.749], ["O", 0.1167, 0.8161, 0.7839], ["O", 0.1429, 0.3079, 0.9625], ["Ga", 0.3376, 0.6708, 0.9239], ["O", 0.6572, 0.8241, 0.7751], ["O", 0.6484, 0.8441, 0.9634], ["Ga", 0.6806, 0.49, 0.7292], ["Ga", 0.6691, 0.5192, 0.9312], ["Ga", 0.1231, 0.6396, 0.8637], ["O", 0.9603, 0.4559, 0.8595], ["Ga", 0.747, 0.8117, 0.7413], ["O", 0.6307, 0.492, 0.6915], ["Ga", 0.7902, 0.4203, 0.7855], ["O", 0.8139, 0.4604, 0.9167], ["O", 0.6248, 0.8543, 0.8381], ["O", 0.1205, 0.1557, 0.9109], ["O", 0.2881, 0.0397, 0.7514], ["O", 0.664, 0.3341, 0.9653], ["Ga", 0.9542, 0.4211, 0.7221], ["Ga", 0.3888, 0.9317, 0.7396], ["Ga", 0.9404, 0.9734, 0.7911], ["O", 0.3415, 0.1885, 0.6388], ["O", 0.3595, 0.5723, 0.6973], ["Ga", 0.9895, 0.7238, 0.8147], ["O", 0.3503, 0.2777, 0.7962], ["Y", 0.8023, 0.4979, 0.665], ["O", 0.3812, 0.83, 0.7733], ["O", 0.3345, 0.5209, 0.9036], ["O", 0.6606, 0.3097, 0.6378], ["Y", 0.0476, 0.7739, 0.7325], ["O", 0.9445, 0.3187, 0.9172], ["O", 0.9414, 0.9777, 0.7503], ["O", 0.3429, 0.674, 0.6399], ["O", 0.032, 0.0059, 0.6383], ["O", 0.8108, 0.9946, 0.9167], ["O", 0.9738, 0.5904, 0.7012], ["Y", 0.5202, 0.7976, 0.6746], ["O", 0.1639, 0.6577, 0.9058], ["Y", 0.3969, 0.3882, 0.6716], ["O", 0.0661, 0.3992, 0.6916], ["Ga", 0.5248, 0.1924, 0.9015], ["O", 0.9896, 0.9967, 0.9647], ["Ga", 0.2045, 0.2479, 0.8218], ["O", 0.5117, 0.4957, 0.9615], ["O", 0.8316, 0.6652, 0.9631], ["Ga", 0.4743, 0.4626, 0.7838], ["Y", 0.4587, 0.6565, 0.8658], ["O", 0.3271, 0.1604, 0.9641], ["O", 0.2779, 0.6565, 0.8429], ["O", 0.8532, 0.1841, 0.8596], ["O", 0.0832, 0.7813, 0.8506], ["Ga", 0.9899, 0.8364, 0.9498], ["Ga", 0.7833, 0.29, 0.9446], ["O", 0.6775, 0.8421, 0.6397], ["Y", 0.236, 0.0013, 0.6691], ["O", 0.7622, 0.2942, 0.6909], ["Ga", 0.7069, 0.1513, 0.7195], ["O", 0.653, 0.1411, 0.9189], ["O", 0.0431, 0.8911, 0.6966], ["O", 0.9602, 0.1019, 0.6882], ["O", 0.505, 0.5687, 0.8228], ["O", 0.115, 0.3553, 0.8158], ["O", 0.4995, 0.3954, 0.7465], ["O", 0.3107, 0.6592, 0.9628], ["O", 0.9707, 0.5457, 0.8025], ["O", 0.852, 0.0634, 0.8081], ["Ga", 0.268, 0.488, 0.7325], ["O", 0.1631, 0.8477, 0.9637], ["Ga", 0.0088, 0.5205, 0.9253], ["Y", 0.5999, 0.0058, 0.7934], ["Y", 0.5148, 0.2763, 0.8305], ["O", 0.481, 0.987, 0.9634], ["O", 0.6717, 0.6557, 0.904]]}, "definitions": "The barrier for holes is the channel's valence edge less the insulator's, and that for electrons is the insulator's conduction edge less the channel's. By our own rule, the glass's valence edge passes over one filled level for every 20 anions, which in oxides usually puts it 0.2 to 0.7 eV under the highest, and with nitrogen can put it further. Its conduction edge passes over up to as many empty levels that are spread over fewer than ten atoms.", "run_times": ["r²SCAN and HSE06 on the channel's crystal (8 atoms): 8 s on 16 vCPUs (Intel Xeon).", "melt, quench and vibrations of the glass with PET-MAD, 6 runs (115 atoms): 2,493 to 2,581 s each on 4 vCPUs (AMD EPYC).", "r²SCAN relaxation of the glass in the DFT code, 6 runs (115 atoms): 159 to 598 s each on 16 vCPUs (AMD EPYC, Intel Xeon).", "levels of the glass in the DFT code, once with HSE06 and twice with dielectric-dependent PBE0, 6 runs (115 atoms): 374 to 650 s each on 16 vCPUs (AMD EPYC).", "melt and quench of the insulator on the channel with PET-MAD, 10 runs (290 atoms): 979 to 1,820 s each on 16 vCPUs (AMD EPYC, Intel Xeon).", "r²SCAN relaxation of the stack in the DFT code, 10 runs (386 atoms): 219 to 975 s each on 16 vCPUs (Intel Xeon)."]}